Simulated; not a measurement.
{"formula": "RhAs", "space_group": "P4/nmm", "property": "relaxed structure and formation energy", "method": {"name": "r²SCAN", "program": "dft", "known_error": "On compounds other than oxides and halides in our tests, it missed measured formation enthalpies by 0.06 eV per atom and volumes by 1.6% on average. Its competing phases and elements may have used any of our builds. Put on one zero, their energies agreed within 0.13 meV per atom in nine of ten, but about one magnetic run in fifty ended in another state."}, "notes": ["A learned potential took the relaxation's first steps, and DFT finished it. No distortion of lower symmetry was looked for, except any that an order of spins or orbitals brings, so the crystal may be unstable against one.", "The hull is built from a list of measured and predicted phases of these elements, in the same method. Most of those were relaxed by a learned potential and then loosely by DFT, which in a few left the potential's cell as it was.", "In our tests the cohesive energies of 22 transition metals missed by 0.4 eV per atom on average, and a compound carries its elements' errors in proportion.", "The states at the Fermi level are averaged over about 0.1 eV.", "The formation energy is relative to fcc Rh and black As (not its usual form)."], "values": {"formation_energy_eV_per_atom": -0.41, "energy_above_hull_meV_per_atom": 137, "cohesive_energy_eV_per_atom": 4.57, "band_gap_eV": 0.0, "states_at_fermi_level_per_eV_per_atom": 0.25, "unenhanced_sommerfeld_coefficient_mJ_per_K2_per_mol_of_atoms": 0.59, "density_g_per_cm3": 9.65, "volume_Å3_per_atom": 15.29, "magnetic_order": "none", "dimensions_of_bonding": 3, "is_polar": false, "nearest_neighbours_Å": {"Rh–As": 2.46}, "neighbours": {"Rh": "6 As (1 at 2.46, 4 at 2.55 and 1 at 2.61 Å) and 4 Rh at 3.03 Å [RhAs₆ octahedron, angles 74 to 106°]", "As": "6 Rh (1 at 2.46, 4 at 2.55 and 1 at 2.61 Å)"}, "lowest_mixture_of_other_formulas": [{"formula": "RhAs2", "space_group": "P2_1/c", "share_of_atoms": 0.5, "formation_energy_eV_per_atom": -0.568, "structure_is_from": "the Materials Project"}, {"formula": "Rh2As", "space_group": "Fm-3m", "share_of_atoms": 0.5, "formation_energy_eV_per_atom": -0.525, "structure_is_from": "the Materials Project"}], "energy_above_that_mixture_meV_per_atom": 137}, "measured": ["Measured on AsRh (B31, Pnma): band gap 0 eV (a metal, no gap).", "Measured on RhAs (cherepanovite, Pnma): density 9.72 g/cm³.", "Measured on RhAs (cherepanovite, Pnma): density 9.72 g/cm³ (natural mineral with minor Ru, Pt, Ni, calculated from X-ray cell).", "Measured on AsRh (Pnma): volume 15.09 Å³/atom (diffraction)."], "structure": {"origin_choice": 2, "cell": {"a": 3.474, "c": 5.068}, "sites": [["Rh", "2c", 0.25, 0.25, 0.1746], ["As", "2c", 0.25, 0.25, 0.6888]], "relaxed_in": "r²SCAN", "before_relaxation": {"source": "a calculated one from the Alexandria database", "space_group": "P4/nmm", "origin_choice": 2, "cell": {"a": 3.485, "c": 5.146}, "sites": [["Rh", "2c", 0.25, 0.25, 0.1723], ["As", "2c", 0.25, 0.25, 0.6861]]}}, "notes_on_the_results": {"notes": ["Through its 6 As, Rh shares edges with 12 Rh, and corners with 6 Rh (Rh–As–Rh 149 to 180°).", "Another structure of this formula, a measured one (COD 9017395) in space group Pnma, lies 113 meV per atom below the crystal. That structure has a formation energy of −0.523 eV per atom and 15.6 Å³ per atom, and is listed with 8 atoms in its primitive cell. On its own mesh of k-points, that structure's gap is zero in r²SCAN.", "No lower state came from starting with parallel spins.", "Its electrons could fill whole bands, but these overlap the next by at least 1.93 eV."]}, "run_times": {"relaxation_and_ground_state": ["The learned potential PET-MAD, first guess at the structure, which DFT may not use (4 atoms): 15 s on 4 vCPUs (AMD EPYC).", "r²SCAN single point, 4 runs (4 atoms): from 5 s (490 k-points, light settings) to 10 s (150 k-points, spin-polarised) on 4 vCPUs (Intel Xeon), summing to 30 s.", "r²SCAN relaxation (4 atoms, 640 k-points, 6 steps): 12 s on 4 vCPUs (Intel Xeon).", "r²SCAN relaxation (4 atoms, 3,528 k-points, 4 steps): 8 s on 16 vCPUs (Intel Xeon).", "r²SCAN single point with band energies (4 atoms, 720 k-points, bands at 326 k-points): 14 s on 4 vCPUs (Intel Xeon).", "Together these used 6.9 vCPU-minutes."]}}